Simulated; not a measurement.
{"material": "amorphous SiO₂/largely crystalline HfO₂ with an oxide layer of 75% Pr and 25% Zr", "family": "dipole layers between amorphous silica and largely crystalline hafnia", "design": {"dopant": "Zr", "codopant": "Pr", "share": 75}, "added_cations_1e14_per_cm2": {"Pr": 5.44, "Zr": 1.81}, "method": "Learned potentials made this structure. NEP89 quenched the two films, and PET-MAD relaxed them, and then, with every mass set to 25 u, melted the middle of the stack at 5000 K, held it at 3200 K for 4.5 ps, cooled it to 1400 K in 9 ps and then to 100 K, and relaxed it. r²SCAN in our DFT code at 500 eV (PAW, Γ point, dipole correction) then relaxed it for up to 12 steps, towards 0.12 eV/Å. Atoms tagged 0 stayed where the potentials put them, and those tagged 2 moved as one body. The undoped stacks' and crystalline oxides' values were calculated beforehand in our DFT code, with the same PAW files. A threshold shift is the vacuum step of a blank, which is the same stack with a layer of HfO₂, less this stack's. The learned potential is poor for open 4f shells, so it melted La in place of Pr, and only the DFT relaxation tells the two apart. There Pr is trivalent, with its 4f electrons held in the core, so their levels are left out of the gap.", "check_against_measurements": "This method missed its check: for six elements, differences between mean shifts were 0.32 V off, where 0.25 was allowed and predicting no change gives 0.44. That supports a large change's direction, and not its size. The other quantities are unchecked. No measured shift was compared for Pr. No measured shift was compared for Zr.", "limits": "There is no silicon channel, gate metal or fixed charge, and the layer was put at the interface by hand. The potentials have no explicit long-range electrostatics. PET-MAD's energies favour large dipoles more than r²SCAN's do, so it probably exaggerates differences between layers. The slab's free faces can set its gap. The melt's height is fixed by an assumed volume for each oxide, which the added thickness mostly repeats.", "note": "This is one small glass. Its step scatters from glass to glass by 0.6 to 1.2 V, depending on the layer, so only the mean of many is a prediction. A state's shares are as our DFT code divides it among the atoms, and another division would give other shares.", "caution": "Some of these results are doubtful; see the notes after them.", "zero_of_the_shifts": "The blank only adds HfO₂ to HfO₂, which should shift nothing, yet its vacuum step lies 0.26 ± 0.05 V from that of the stack with no layer, for an unknown cause. So the zero of these shifts is unsure by about that much, and those from the blank were mostly more negative than the measured ones.", "threshold_shift_of_all_cells_V": {"mean": -0.411, "standard_error": 0.062, "cells": 128, "mean_from_the_stack_with_no_layer": -0.146}, "r2SCAN": {"vacuum_step_hafnia_less_silica_eV": -2.127, "slab_gap_eV": 3.972, "highest_filled_state_shares": {"Si": 0.03, "O": 0.95, "Hf": 0.0, "Pr": 0.02, "Zr": 0.0}, "lowest_empty_state_shares": {"Si": 0.0, "O": 0.4, "Hf": 0.6, "Pr": 0.0, "Zr": 0.0}, "threshold_shift_V": 0.348, "largest_force_left_eV_per_angstrom": 0.086, "dopants": {"Pr": {"effective_coordination_number": 5.16, "oxygen_bond_angstrom": 2.383, "share_of_its_oxygens_on_Si": 0.37, "share_of_its_oxygens_on_Hf": 0.56}, "Zr": {"effective_coordination_number": 4.41, "oxygen_bond_angstrom": 2.022, "share_of_its_oxygens_on_Si": 0.4, "share_of_its_oxygens_on_Hf": 0.4}}, "Si_O_Si_bridges": 42, "oxygens_on_one_Si": 12, "O_O_bonds": 0}, "structure_from_the_learned_potentials": {"cell_angstrom": [10.5, 10.5, 29.0], "elements": "Si O O Si O O O O O O O O O O Si O O O O Si O Si O Si O O O Si O O Si O Si Si O O O O O Si O O Si Si Si Si Si O O O O O O Si Si O O O Si Si Si Si O O O O O O Si Si O O O O O Hf O O Hf Hf O O O Hf Hf O Hf O Hf O O Hf O O O O O O O O O O Hf Hf O Hf O Hf Hf Hf O O Hf O O O O O O O O Hf O O O O O O Hf O O Hf O Hf Hf O Hf O Hf Hf Hf O O O O Pr O Zr O O O O Pr O Zr O O O Pr Pr Pr Pr O O O", "tags": "011000001100101101111111010100100110011011101011111001101100001100000110122221121212221222111222221221211121111121112211121121211222111122212122111111111111111111111", "positions_angstrom": [[5.218, 5.362, 7.768], [3.051, 6.396, 10.164], [8.391, 3.7, 9.161], [4.324, 3.213, 5.88], [1.137, 1.319, 5.695], [6.629, 0.207, 5.898], [0.399, 10.289, 7.85], [4.559, 6.758, 7.21], [2.641, 3.57, 9.987], [4.349, 0.545, 13.915], [2.836, 3.386, 5.238], [2.194, 7.564, 6.425], [0.744, 8.356, 9.848], [7.838, 1.337, 8.015], [1.302, 3.31, 9.109], [8.49, 6.419, 9.424], [4.456, 1.588, 6.008], [8.806, 9.089, 9.123], [5.27, 6.805, 11.554], [10.261, 1.617, 11.176], [5.432, 5.419, 9.34], [4.95, 9.299, 8.947], [4.946, 9.331, 10.569], [5.887, 2.062, 11.768], [0.028, 6.51, 5.277], [0.329, 0.173, 11.679], [10.154, 7.907, 7.43], [7.746, 7.946, 9.504], [5.563, 3.87, 5.004], [4.366, 4.037, 7.302], [3.848, 0.782, 15.464], [4.326, 9.26, 6.057], [7.028, 4.199, 5.705], [9.236, 5.041, 8.868], [7.346, 8.194, 11.064], [3.38, 8.829, 8.422], [7.637, 2.713, 5.914], [6.302, 8.278, 8.705], [4.299, 1.914, 11.354], [1.472, 2.885, 5.974], [4.418, 4.511, 11.535], [5.61, 8.764, 13.067], [5.805, 8.312, 11.54], [0.607, 7.782, 6.107], [3.384, 3.225, 11.37], [0.201, 0.11, 6.228], [0.332, 9.853, 13.072], [7.317, 4.09, 16.434], [10.238, 2.663, 12.388], [6.439, 0.636, 12.367], [6.729, 10.307, 14.845], [1.792, 2.91, 7.566], [9.182, 0.542, 5.917], [4.464, 5.835, 10.566], [7.895, 2.162, 9.436], [9.522, 5.233, 7.327], [6.526, 2.341, 10.294], [0.634, 2.06, 9.853], [10.381, 8.952, 8.663], [7.81, 1.194, 6.413], [5.103, 0.162, 6.45], [3.623, 8.076, 6.996], [0.304, 4.666, 9.4], [8.819, 1.363, 10.479], [5.194, 0.178, 8.057], [0.514, 9.245, 5.393], [6.644, 5.122, 7.0], [0.252, 3.848, 5.501], [9.777, 5.136, 5.739], [5.73, 10.279, 13.562], [5.008, 1.808, 16.07], [8.309, 4.967, 5.018], [9.091, 0.801, 15.718], [5.406, 8.537, 22.172], [5.407, 5.818, 21.987], [1.909, 7.073, 23.569], [1.908, 5.819, 21.987], [8.638, 2.287, 18.779], [8.958, 6.121, 19.92], [5.404, 1.817, 23.561], [1.654, 7.333, 17.888], [3.654, 0.524, 23.925], [9.01, 4.841, 18.349], [7.155, 9.655, 22.458], [0.156, 4.41, 22.475], [1.903, 3.292, 22.179], [6.646, 6.099, 16.378], [7.152, 2.964, 23.995], [8.903, 1.817, 23.563], [8.905, 3.296, 22.182], [0.308, 5.53, 14.164], [1.901, 0.597, 19.86], [7.192, 10.187, 20.334], [7.155, 8.219, 23.991], [1.899, 0.569, 21.974], [8.91, 5.824, 21.994], [8.902, 0.57, 21.974], [1.908, 8.539, 22.171], [0.135, 9.818, 20.272], [0.153, 2.964, 23.996], [5.404, 0.566, 21.973], [5.892, 2.314, 18.914], [3.655, 4.407, 22.468], [0.6, 0.572, 16.223], [0.36, 1.896, 19.859], [5.304, 5.984, 19.879], [3.657, 8.221, 23.99], [1.945, 5.95, 19.76], [7.215, 3.684, 18.475], [10.5, 3.464, 18.59], [7.044, 7.263, 20.174], [3.705, 4.685, 20.339], [5.406, 7.071, 23.57], [5.876, 7.447, 17.748], [1.417, 10.237, 18.057], [3.58, 9.905, 20.303], [7.152, 0.523, 23.93], [3.659, 5.776, 23.942], [9.309, 9.355, 13.462], [8.84, 9.946, 18.319], [2.486, 1.626, 15.814], [3.656, 9.656, 22.454], [7.174, 4.672, 20.285], [3.674, 7.109, 19.702], [7.157, 5.776, 23.948], [10.425, 8.979, 16.265], [8.907, 8.542, 22.18], [8.819, 7.466, 18.343], [9.059, 0.679, 19.869], [5.406, 3.291, 22.176], [0.164, 5.777, 23.951], [1.902, 1.817, 23.562], [7.83, 7.5, 15.682], [5.192, 0.734, 19.82], [7.189, 8.692, 18.774], [0.111, 4.666, 20.37], [0.157, 9.658, 22.456], [0.151, 0.522, 23.931], [8.909, 7.074, 23.576], [0.085, 8.531, 18.418], [7.155, 4.41, 22.473], [1.75, 4.52, 18.335], [3.653, 2.965, 23.991], [0.16, 8.22, 23.99], [0.235, 7.162, 20.003], [0.866, 3.341, 14.298], [2.913, 4.505, 15.348], [4.032, 4.94, 13.774], [0.875, 0.344, 14.253], [0.336, 2.51, 16.856], [3.573, 9.79, 16.003], [6.093, 3.064, 13.047], [7.128, 2.22, 15.021], [2.912, 6.382, 13.259], [8.576, 9.326, 15.245], [1.177, 8.476, 13.033], [5.544, 4.963, 18.102], [5.409, 5.812, 14.968], [1.463, 7.051, 15.01], [3.705, 8.659, 17.909], [3.679, 3.367, 17.457], [1.225, 6.808, 11.344], [5.606, 9.983, 18.369], [2.643, 3.401, 12.786], [3.389, 1.694, 19.165]]}, "structure_after_r2SCAN": {"cell_angstrom": [10.5, 10.5, 29.0], "elements": "Si O O Si O O O O O O O O O O Si O O O O Si O Si O Si O O O Si O O Si O Si Si O O O O O Si O O Si Si Si Si Si O O O O O O Si Si O O O Si Si Si Si O O O O O O Si Si O O O O O Hf O O Hf Hf O O O Hf Hf O Hf O Hf O O Hf O O O O O O O O O O Hf Hf O Hf O Hf Hf Hf O O Hf O O O O O O O O Hf O O O O O O Hf O O Hf O Hf Hf O Hf O Hf Hf Hf O O O O Pr O Zr O O O O Pr O Zr O O O Pr Pr Pr Pr O O O", "tags": "011000001100101101111111010100100110011011101011111001101100001100000110122221121212221222111222221221211121111121112211121121211222111122212122111111111111111111111", "positions_angstrom": [[5.218, 5.362, 7.768], [3.012, 6.365, 10.065], [8.341, 3.742, 9.13], [4.324, 3.213, 5.88], [1.137, 1.319, 5.695], [6.629, 0.207, 5.898], [0.399, 10.289, 7.85], [4.559, 6.758, 7.21], [2.524, 3.558, 10.021], [4.254, 0.623, 13.726], [2.836, 3.386, 5.238], [2.194, 7.564, 6.425], [0.746, 8.38, 9.843], [7.838, 1.337, 8.015], [1.233, 3.318, 9.084], [8.48, 6.444, 9.424], [4.456, 1.588, 6.008], [8.808, 9.096, 9.139], [5.172, 6.833, 11.576], [10.158, 1.657, 11.102], [5.447, 5.45, 9.341], [4.938, 9.304, 8.938], [4.9, 9.321, 10.557], [5.843, 2.073, 11.591], [0.028, 6.51, 5.277], [0.166, 0.181, 11.552], [10.154, 7.907, 7.43], [7.729, 7.967, 9.5], [5.563, 3.87, 5.004], [4.366, 4.037, 7.302], [3.751, 0.972, 15.246], [4.326, 9.26, 6.057], [7.028, 4.199, 5.705], [9.204, 5.068, 8.86], [7.299, 8.167, 11.062], [3.38, 8.829, 8.422], [7.637, 2.713, 5.914], [6.295, 8.298, 8.697], [4.23, 1.962, 11.314], [1.472, 2.885, 5.974], [4.362, 4.556, 11.504], [5.592, 8.823, 13.062], [5.762, 8.326, 11.539], [0.607, 7.782, 6.107], [3.33, 3.269, 11.366], [0.201, 0.11, 6.228], [0.16, 9.866, 12.944], [7.149, 4.326, 16.196], [10.23, 2.717, 12.296], [6.337, 0.611, 12.126], [6.644, 10.574, 14.687], [1.792, 2.91, 7.566], [9.182, 0.542, 5.917], [4.427, 5.872, 10.519], [7.82, 2.216, 9.383], [9.522, 5.233, 7.327], [6.376, 2.386, 10.094], [0.474, 2.073, 9.739], [10.381, 8.952, 8.663], [7.81, 1.194, 6.413], [5.103, 0.162, 6.45], [3.623, 8.076, 6.996], [0.265, 4.698, 9.414], [8.658, 1.47, 10.529], [5.194, 0.178, 8.057], [0.514, 9.245, 5.393], [6.644, 5.122, 7.0], [0.252, 3.848, 5.501], [9.777, 5.136, 5.739], [5.66, 10.388, 13.411], [4.893, 2.027, 15.823], [8.309, 4.967, 5.018], [9.057, 0.992, 15.511], [5.257, 8.688, 21.878], [5.258, 5.969, 21.694], [1.76, 7.224, 23.276], [1.759, 5.97, 21.694], [8.474, 2.414, 18.496], [8.829, 6.256, 19.646], [5.255, 1.968, 23.267], [1.533, 7.438, 17.606], [3.505, 0.675, 23.632], [8.871, 4.976, 18.069], [7.006, 9.806, 22.164], [0.007, 4.561, 22.182], [1.754, 3.444, 21.885], [6.38, 6.275, 16.279], [7.004, 3.116, 23.702], [8.754, 1.968, 23.27], [8.757, 3.447, 21.889], [0.108, 5.598, 14.029], [1.755, 0.78, 19.595], [7.055, 10.297, 19.999], [7.006, 8.37, 23.698], [1.75, 0.72, 21.681], [8.761, 5.975, 21.7], [8.754, 0.722, 21.681], [1.759, 8.69, 21.878], [-0.021, 9.963, 19.992], [0.005, 3.115, 23.703], [5.255, 0.718, 21.68], [5.734, 2.478, 18.692], [3.507, 4.558, 22.174], [0.601, 0.686, 15.993], [0.2, 2.028, 19.559], [5.136, 6.199, 19.581], [3.508, 8.372, 23.697], [1.803, 6.069, 19.494], [7.073, 3.827, 18.231], [10.355, 3.596, 18.304], [6.926, 7.41, 19.833], [3.563, 4.812, 20.027], [5.258, 7.222, 23.277], [5.46, 7.48, 17.737], [1.326, 10.343, 17.834], [3.445, 10.051, 20.008], [7.004, 0.674, 23.637], [3.51, 5.927, 23.649], [9.133, 9.446, 13.408], [8.721, 10.083, 17.966], [2.389, 1.849, 15.547], [3.508, 9.807, 22.16], [7.024, 4.821, 20.005], [3.458, 7.272, 19.56], [7.008, 5.927, 23.654], [10.35, 9.081, 16.044], [8.758, 8.693, 21.886], [8.767, 7.589, 18.128], [8.889, 0.78, 19.548], [5.257, 3.443, 21.882], [0.015, 5.928, 23.657], [1.754, 1.968, 23.269], [7.323, 8.096, 16.128], [5.086, 0.844, 19.511], [7.034, 8.776, 18.324], [-0.044, 4.789, 20.093], [0.009, 9.809, 22.162], [0.002, 0.674, 23.637], [8.76, 7.225, 23.282], [-0.023, 8.65, 18.188], [7.007, 4.561, 22.179], [1.596, 4.632, 18.076], [3.505, 3.116, 23.698], [0.012, 8.371, 23.696], [0.132, 7.296, 19.772], [0.79, 3.461, 14.192], [2.796, 4.802, 15.255], [3.901, 5.166, 13.648], [0.804, 0.375, 14.065], [0.242, 2.648, 16.586], [3.376, 10.029, 15.854], [6.198, 3.066, 12.833], [7.076, 2.414, 14.825], [2.76, 6.55, 13.104], [8.445, 9.596, 15.213], [0.959, 8.469, 12.926], [5.377, 5.078, 17.822], [5.3, 6.116, 14.765], [1.309, 7.14, 14.922], [3.498, 8.855, 17.766], [3.563, 3.53, 17.264], [1.156, 6.764, 11.269], [5.478, 10.133, 18.033], [2.629, 3.506, 12.794], [3.25, 1.801, 18.851]]}, "notes_on_the_results": {"known_limit": "Where our DFT code holds a lanthanide's 4f shell in the core, it uses pslibrary's PAW files with an added f projector. That projector was set by agreement with VASP, so a repeat in VASP isn't wholly independent. "}, "run_times": ["melt and quench of 2 cells with the learned potential PET-MAD, 64 runs (165 atoms): 2,134 to 5,197 s each on 4 vCPUs (AMD EPYC, Intel Xeon).", "r²SCAN relaxation in our DFT code, 128 runs (165 atoms): 143 to 984 s each on 16 vCPUs (AMD EPYC, Intel Xeon).", "HSE06 single point in our DFT code, 4 runs (165 atoms): 661 to 1,002 s each on 16 vCPUs (AMD EPYC, Intel Xeon)."]}